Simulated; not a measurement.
{"material": "amorphous Si₀.₅Zr₀.₅O₁.₄₅N₀.₃₆ on GaN", "family": "amorphous insulators on GaN and silicon carbide", "design": {"channel": "GaN", "host": "Zr", "guest": "Si", "share": 0.5, "nitrogen": 0.2}, "what": "one cell of amorphous Si₀.₅Zr₀.₅O₁.₄₅N₀.₃₆", "formula": "Zr19N14O55Si19", "method": "Quenched from the melt with the learned potential PET-MAD, which also gave the vibrations, and relaxed with its cell in r²SCAN (our DFT code). The gap with vibrations is from one snapshot, so its difference from the gap at rest is noisy. A gap is at Γ. It passes over one filled level for every 20 anions, and up to as many empty ones that are spread over fewer than ten atoms. The optical permittivity is from r²SCAN in VASP.", "check_against_measurements": {"summary": "Barriers for holes were compared with 18 photoemission values from three groups, mostly of simple oxides on GaN. A change of insulator within one group's values was 0.63 eV off, against 1.03 eV for predicting no change, but among the metal oxides alone it was hardly better than predicting no change. Barriers for electrons failed the same check (1.6 eV off, no better than no change), and oxynitrides, the interface's own dipole and the other properties are unchecked.", "properties": {"barrier for holes": {"bar": "missed, with an error in a change of 0.63 eV, where 0.5 was allowed and predicting no change gives 1.03", "least_change_taken_as_resolved": "0.65 eV"}}, "failed": {"barrier for electrons": "an error in a change of 1.63 eV, against a bar of 0.50 and 1.60 for predicting no change"}}, "known_limit": "Against 12 measured cases on GaN and SiC, ten of this method's conduction edges were within about 0.8 eV, as often high as low. MgO's was about 3 eV too low, and that of an oxide of Al and Ti 1.5 eV too high. So a change in the barrier for electrons between insulators was no better than predicting none.", "caveats": ["By our own rule, a cell is partly crystallised if its cations' strongest Bragg peak is over half a perfect crystal's. Glassy ones have 0.15 to 0.4 of it, and some lie between.", "The hybrid's gaps of these glasses can miss those of real films by about 2 eV either way. Silica's is 9.9 eV against a measured 8.9 (Afanas'ev and Stesmans, 2000), and MgO's barriers on GaN are 2.3 eV for holes and 0.1 for electrons, against a measured 1.2 and 2.8 (Supardan and colleagues, 2019)."], "quench_ps": 14.1, "partly_crystallised": false, "density_g_cm3": 3.921, "optical_permittivity_zz": 3.686, "gap_ev": {"r2scan": 3.845, "hse06": 4.823, "dielectric_dependent_pbe0": 5.657, "dielectric_dependent_pbe0_with_vibrations": 5.684}, "cations": {"Si": {"anions_around": 4.053, "median_bond_angstrom": 1.656}, "Zr": {"anions_around": 6.105, "median_bond_angstrom": 2.129}}, "largest_force_left_ev_angstrom": 0.047, "structure_from_learned_potential": {"lattice_angstrom": [[11.269, 0.0, 0.0], [0.0, 11.269, 0.0], [0.0, 0.0, 11.269]], "sites_fractional": [["O", 0.2015, 0.5394, 0.7704], ["O", 0.9936, 0.1933, 0.932], ["O", 0.5739, 0.5969, 0.9819], ["O", 0.5794, 0.0505, 0.8716], ["N", 0.6184, 0.7365, 0.7965], ["O", 0.6449, 0.8474, 0.5021], ["Si", 0.9716, 0.8819, 0.5609], ["Si", 0.6059, 0.414, 0.3337], ["Zr", 0.3728, 0.0237, 0.3495], ["Si", 0.2031, 0.5907, 0.1027], ["Si", 0.0454, 0.0988, 0.6695], ["Si", 0.3593, 0.7389, 0.3056], ["Zr", 0.368, 0.3513, 0.9064], ["N", 0.8644, 0.8314, 0.6547], ["O", 0.8921, 0.8391, 0.0979], ["O", 0.3696, 0.873, 0.2477], ["Si", 0.8951, 0.9793, 0.0919], ["O", 0.1471, 0.3713, 0.5798], ["O", 0.9934, 0.1683, 0.5551], ["Zr", 0.8115, 0.2156, 0.2332], ["O", 0.16, 0.8089, 0.7719], ["O", 0.7621, 0.1904, 0.8261], ["Zr", 0.2604, 0.8817, 0.5835], ["Si", 0.9332, 0.1179, 0.4366], ["O", 0.3228, 0.3141, 0.7283], ["O", 0.7987, 0.3958, 0.961], ["N", 0.4654, 0.6821, 0.4049], ["O", 0.792, 0.143, 0.4065], ["N", 0.5578, 0.9913, 0.2945], ["Zr", 0.0897, 0.6488, 0.8338], ["Zr", 0.9055, 0.4973, 0.0502], ["Si", 0.2467, 0.4109, 0.4911], ["O", 0.9907, 0.7583, 0.285], ["Zr", 0.8359, 0.4535, 0.7978], ["O", 0.8485, 0.0223, 0.9642], ["N", 0.3663, 0.1614, 0.9134], ["N", 0.3464, 0.0338, 0.5288], ["O", 0.4657, 0.701, 0.1833], ["Si", 0.0997, 0.1113, 0.2251], ["O", 0.2695, 0.556, 0.4976], ["O", 0.3827, 0.3412, 0.4945], ["N", 0.5377, 0.2111, 0.7012], ["Zr", 0.7089, 0.96, 0.3694], ["Zr", 0.1074, 0.6764, 0.3835], ["O", 0.1994, 0.9687, 0.9429], ["O", 0.9046, 0.3559, 0.1778], ["O", 0.662, 0.5386, 0.2863], ["O", 0.0278, 0.0285, 0.1268], ["Si", 0.8672, 0.7511, 0.2103], ["O", 0.3522, 0.7641, 0.8859], ["O", 0.4652, 0.4719, 0.8172], ["Si", 0.5258, 0.2533, 0.1659], ["O", 0.6896, 0.0274, 0.6754], ["O", 0.9395, 0.6009, 0.7105], ["Zr", 0.1228, 0.3711, 0.7572], ["N", 0.2296, 0.3595, 0.347], ["O", 0.1427, 0.6756, 0.0054], ["O", 0.6594, 0.8016, 0.0315], ["O", 0.1549, 0.1579, 0.7393], ["N", 0.6491, 0.2947, 0.2439], ["O", 0.1935, 0.3272, 0.9238], ["Si", 0.8981, 0.6872, 0.6036], ["N", 0.9968, 0.1814, 0.3152], ["O", 0.9529, 0.3395, 0.7324], ["O", 0.8025, 0.6264, 0.921], ["O", 0.8526, 0.6188, 0.1631], ["O", 0.0386, 0.5101, 0.3805], ["Si", 0.4788, 0.0781, 0.9711], ["Zr", 0.4877, 0.5349, 0.1235], ["Zr", 0.4559, 0.6512, 0.7902], ["Zr", 0.5394, 0.3895, 0.6404], ["N", 0.2606, 0.785, 0.4259], ["O", 0.2462, 0.6549, 0.2319], ["Si", 0.2638, 0.8752, 0.8535], ["Zr", 0.5387, 0.8682, 0.1473], ["O", 0.2033, 0.0487, 0.2973], ["Si", 0.387, 0.6443, 0.5271], ["O", 0.0983, 0.4948, 0.1375], ["Si", 0.3745, 0.3318, 0.3418], ["O", 0.4417, 0.9528, 0.0289], ["O", 0.475, 0.5628, 0.6113], ["O", 0.0068, 0.498, 0.9003], ["Si", 0.6753, 0.6942, 0.9351], ["O", 0.3303, 0.9596, 0.7525], ["O", 0.4188, 0.2077, 0.2715], ["Si", 0.8843, 0.1259, 0.8698], ["O", 0.3223, 0.5228, 0.0506], ["N", 0.7417, 0.7968, 0.288], ["O", 0.0839, 0.9677, 0.6084], ["O", 0.8043, 0.0395, 0.1901], ["O", 0.6894, 0.4383, 0.7063], ["O", 0.5524, 0.139, 0.0838], ["O", 0.3692, 0.741, 0.6385], ["Zr", 0.0655, 0.3787, 0.2744], ["O", 0.7857, 0.6389, 0.5275], ["O", 0.9217, 0.9698, 0.4524], ["O", 0.4809, 0.3479, 0.0632], ["Zr", 0.6878, 0.8553, 0.6741], ["Zr", 0.6591, 0.6785, 0.4036], ["Si", 0.6432, 0.1286, 0.7666], ["N", 0.4635, 0.4326, 0.2828], ["N", 0.024, 0.7437, 0.5319], ["O", 0.9388, 0.0598, 0.7538], ["Zr", 0.365, 0.1399, 0.703], ["O", 0.619, 0.3937, 0.4732], ["O", 0.1559, 0.2116, 0.1366], ["Zr", 0.1665, 0.1457, 0.9643]]}, "structure_after_r2scan": {"lattice_angstrom": [[11.074, -0.06, 0.073], [-0.06, 11.319, -0.366], [0.073, -0.366, 11.306]], "sites_fractional": [["O", 0.2339, 0.5499, 0.785], ["O", 0.9726, 0.2085, 0.9565], ["O", 0.5581, 0.6239, 0.9559], ["O", 0.5573, 0.0566, 0.8669], ["N", 0.5879, 0.762, 0.7859], ["O", 0.6509, 0.8299, 0.4958], ["Si", 0.9656, 0.8921, 0.5628], ["Si", 0.6181, 0.4109, 0.3088], ["Zr", 0.3546, 0.997, 0.3638], ["Si", 0.2217, 0.5686, 0.1132], ["Si", 0.03, 0.1128, 0.6787], ["Si", 0.3705, 0.73, 0.3027], ["Zr", 0.3726, 0.3587, 0.9023], ["N", 0.8627, 0.8365, 0.6568], ["O", 0.9001, 0.821, 0.0911], ["O", 0.3502, 0.8537, 0.232], ["Si", 0.8823, 0.9597, 0.0901], ["O", 0.1554, 0.3853, 0.5842], ["O", 0.9685, 0.1753, 0.5697], ["Zr", 0.8258, 0.1894, 0.2285], ["O", 0.1389, 0.8219, 0.7746], ["O", 0.7461, 0.1893, 0.8526], ["Zr", 0.2433, 0.8757, 0.593], ["Si", 0.9212, 0.1186, 0.4453], ["O", 0.3163, 0.3144, 0.7325], ["O", 0.7974, 0.426, 0.9499], ["N", 0.4737, 0.6722, 0.4014], ["O", 0.7819, 0.1354, 0.4007], ["N", 0.5485, 0.9599, 0.2964], ["Zr", 0.1211, 0.6613, 0.858], ["Zr", 0.934, 0.4567, 0.0492], ["Si", 0.2562, 0.4197, 0.4931], ["O", 0.0093, 0.7443, 0.2729], ["Zr", 0.8414, 0.4882, 0.7924], ["O", 0.8419, 0.0146, 0.9688], ["N", 0.3527, 0.1738, 0.9219], ["N", 0.329, 0.029, 0.5464], ["O", 0.4746, 0.695, 0.1802], ["Si", 0.0953, 0.1003, 0.2339], ["O", 0.2703, 0.5649, 0.4971], ["O", 0.3986, 0.359, 0.4961], ["N", 0.5324, 0.2229, 0.7096], ["Zr", 0.708, 0.9369, 0.3595], ["Zr", 0.1164, 0.6753, 0.3837], ["O", 0.1774, 0.9868, 0.9475], ["O", 0.9244, 0.3301, 0.1751], ["O", 0.6475, 0.5342, 0.2418], ["O", 0.0029, 0.0341, 0.136], ["Si", 0.8833, 0.7311, 0.2006], ["O", 0.3146, 0.7678, 0.8879], ["O", 0.474, 0.4737, 0.8053], ["Si", 0.5508, 0.2793, 0.1413], ["O", 0.6825, 0.0349, 0.6749], ["O", 0.9689, 0.6146, 0.7091], ["Zr", 0.126, 0.3842, 0.7603], ["N", 0.239, 0.3546, 0.3539], ["O", 0.1609, 0.6608, 0.0319], ["O", 0.654, 0.8208, 0.0224], ["O", 0.1429, 0.1729, 0.7474], ["N", 0.6813, 0.2949, 0.2226], ["O", 0.1898, 0.3403, 0.9299], ["Si", 0.915, 0.695, 0.6093], ["N", 0.997, 0.1787, 0.331], ["O", 0.9547, 0.3529, 0.7399], ["O", 0.7846, 0.6564, 0.8739], ["O", 0.8773, 0.5982, 0.1395], ["O", 0.0412, 0.5113, 0.3853], ["Si", 0.4592, 0.084, 0.973], ["Zr", 0.5256, 0.5428, 0.1003], ["Zr", 0.4352, 0.6537, 0.7878], ["Zr", 0.5429, 0.3975, 0.6457], ["N", 0.2738, 0.7918, 0.426], ["O", 0.2619, 0.6308, 0.2452], ["Si", 0.2453, 0.8909, 0.8577], ["Zr", 0.514, 0.8711, 0.1352], ["O", 0.1845, 0.0231, 0.3025], ["Si", 0.3939, 0.6485, 0.5259], ["O", 0.1201, 0.4687, 0.1432], ["Si", 0.3804, 0.3022, 0.3514], ["O", 0.4178, 0.9598, 0.0214], ["O", 0.4774, 0.5702, 0.6122], ["O", 0.0187, 0.5132, 0.8985], ["Si", 0.6618, 0.7223, 0.9107], ["O", 0.3207, 0.9637, 0.7608], ["O", 0.4011, 0.1645, 0.336], ["Si", 0.871, 0.1279, 0.8885], ["O", 0.3442, 0.5076, 0.0514], ["N", 0.7608, 0.767, 0.2905], ["O", 0.0741, 0.9842, 0.6126], ["O", 0.7845, 0.0096, 0.1916], ["O", 0.7039, 0.438, 0.6891], ["O", 0.5286, 0.1457, 0.0913], ["O", 0.3629, 0.7446, 0.6393], ["Zr", 0.0729, 0.3701, 0.2865], ["O", 0.8055, 0.6352, 0.5301], ["O", 0.9123, 0.9711, 0.4557], ["O", 0.5307, 0.3614, 0.0281], ["Zr", 0.6811, 0.862, 0.6686], ["Zr", 0.6713, 0.6555, 0.4069], ["Si", 0.6326, 0.1354, 0.7728], ["N", 0.4745, 0.3685, 0.2535], ["N", 0.0359, 0.7614, 0.531], ["O", 0.9284, 0.0697, 0.7672], ["Zr", 0.3565, 0.138, 0.7054], ["O", 0.6366, 0.4491, 0.4449], ["O", 0.1587, 0.1988, 0.1517], ["Zr", 0.1587, 0.1652, 0.971]]}, "run_times": ["r²SCAN and HSE06 on the channel's crystal in our DFT code (4 atoms): 11 s on 16 vCPUs (Intel Xeon).", "melt, quench and vibrations of the glass with PET-MAD, 6 runs (107 atoms): 1,983 to 2,077 s each on 4 vCPUs (AMD EPYC).", "r²SCAN relaxation of the glass in our DFT code, 6 runs (107 atoms): 164 to 730 s each on 16 vCPUs (AMD EPYC, Intel Xeon).", "levels of the glass in our DFT code, once with HSE06 and twice with dielectric-dependent PBE0, 6 runs (107 atoms): 337 to 569 s each on 16 vCPUs (Intel Xeon).", "melt and quench of the insulator on the channel with PET-MAD, 10 runs (289 atoms): 852 to 2,166 s each on 16 vCPUs (AMD EPYC, Intel Xeon).", "r²SCAN relaxation of the stack in our DFT code, 10 runs (379 atoms): 428 to 929 s each on 16 vCPUs (Intel Xeon)."]}